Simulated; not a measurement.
{"formula": "SrYAuS3", "space_group": "Cmcm", "property": "Bader charges", "method": {"name": "r²SCAN, with Bader's analysis of the density", "program": "our DFT code", "known_error": "In our tests on over 100 crystals, our DFT code's and VASP's mean charges of an element differed by 0.01 e in the median, and by about 0.3 e at most, in perchlorates, where our DFT code's match a calculation with all the electrons."}, "notes": ["A Bader charge is not an oxidation state: in a salt it's usually smaller, and in an alloy it also counts how the atoms share the space.", "Our own script averages the atoms' charges, and gives any maximum of the density on a bond between two like atoms of a non-metal or metalloid to those atoms.", "The values leave out spin–orbit coupling.", "The remaining notes are on the crystal's structure and ground state.", "The gap in r²SCAN is typically 20 to 30% too narrow, by our tests."], "values": {"mean_charges_e": {"Sr": 1.57, "Y": 2.02, "Au": -0.13, "S": -1.15}, "mean_basin_volumes_Å3": {"Sr": 18.9, "Y": 14.3, "Au": 22.0, "S": 27.4}}, "structure": {"cell": {"a": 4.013, "b": 13.273, "c": 10.311}, "sites": [["Sr", "4c", 0, 0.2484, 0.25], ["Y", "4a", 0, 0, 0], ["Au", "4c", 0, 0.5347, 0.25], ["S", "4c", 0, 0.9135, 0.25], ["S", "8f", 0, 0.3597, 0.5542]], "relaxed_in": "r²SCAN", "starting_structure": "a calculated one from the Open Quantum Materials Database"}, "ground_state": {"method": "r²SCAN", "program": "our DFT code", "energy_above_hull_meV_per_atom": 90, "magnetic_order": "none"}, "run_times": {"this_property": ["Our DFT code, r²SCAN single point with Bader charges (12 atoms, 162 k-points): 17 s on 4 vCPUs (AMD EPYC)."]}}